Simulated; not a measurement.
{"formula": "MgCo2Si", "space_group": "P4/mmm", "property": "surface energy and work function", "of": {"face": "(0 0 1)", "terminations": ["Mg, with Co at 1.75 Å beneath it as cut", "Co, with Si at 1.29 Å beneath it as cut"]}, "method": {"name": "r²SCAN on a slab", "program": "dft", "known_error": "In our r²SCAN tests on four faces of Fe and Ni, work functions were 0.25 to 1.0 eV too low, and Fe's mean surface energy matched measurement; other magnets' are untested."}, "notes": ["The slab was started in the crystal's magnetic order, and no other was tried at the face.", "The surface stress is rough: in our test on one face of a metal, it went from 0.8 to 1.9 N/m with the mesh and the thickness.", "The moments are sizes, for each element's outermost atoms, however deep those lie. Each is within a sphere whose radius is about 0.4 of its atom's shortest bond, so a change in that bond at the face changes the value by that alone.", "The cut breaks 51.7 Mg–Co (2.63 Å) bonds per nm², for the two new faces together.", "The slab's two sides differ, so its energy and stress are their means, and any pair of numbers is in the order of the terminations.", "The slab is bare and stoichiometric. A learned potential (PET-OMat) chose its cut and starting positions, from which r²SCAN relaxed it, with its middle held. A reconstruction may have been missed, and no other thickness was tried.", "The remaining notes are on the crystal's structure and ground state.", "r²SCAN puts the magnetic metals Cr, Fe and Co too low in energy beside many of their compounds, so one that has been made can seem unstable, most of all where that element is among its competing phases.", "r²SCAN can give a metal moments that are too large, or that the real one lacks, and can choose the wrong order."], "values": {"mean_surface_energy_J_per_m2": 1.79, "work_function_eV": [3.6, 4.07], "mean_tensile_surface_stress_averaged_over_directions_N_per_m": 1.7, "outer_atoms_move_out_from_slab_middle_A": [{"Mg": -0.03}, {"Co": 0.0}], "moment_within_spheres_of_topmost_atoms_μB": [{"Co": 0.37}, {"Co": 1.2}], "their_moment_within_spheres_in_the_crystal_μB": [{"Co": 0.65}, {"Co": 0.65}]}, "structure": {"cell": {"a": 2.782, "c": 6.083}, "sites": [["Mg", "1a", 0, 0, 0], ["Co", "2h", 0.5, 0.5, 0.288], ["Si", "1b", 0, 0, 0.5]], "relaxed_in": "r²SCAN", "starting_structure": "a calculated one from the Alexandria database", "slab": {"atoms": 16, "thickness_A": 12.2, "surface_cell": {"a": 3.93, "b": 3.93, "gamma": 90.0}}}, "ground_state": {"method": "r²SCAN", "program": "dft", "energy_above_hull_meV_per_atom": 60, "magnetic_order": "antiferromagnetic"}, "notes_on_the_results": {"notes": ["Another cut of this face gives 1.88 J/m²."]}, "run_times": {"this_property": ["The learned potential PET-OMat, first guess at the structure, which DFT may not use (8 atoms): 9 s on 4 vCPUs (Intel Xeon).", "The learned potential PET-OMat, screening and relaxations of candidate slabs, 3 runs (at most 96 atoms): from 23 s (1 face) to 2.7 min (14 faces) on 16 vCPUs, summing to 3.5 min.", "r²SCAN relaxation in a fixed cell, 6 runs (spin-polarised, cell with vacuum): from 18 s (16 atoms, 100 k-points, 4 steps) to 81 s (32 atoms, 42 k-points, 5 steps) on 16 vCPUs (AMD EPYC), summing to 4.9 min.", "r²SCAN single point, 9 runs (spin-polarised): from 11 s (8 atoms, 2,156 k-points) to 94 s (32 atoms, 90 k-points, cell with vacuum) on 16 vCPUs (AMD EPYC), summing to 6.2 min.", "Together these used 3.9 vCPU-hours.", "These runs were for 6 cuts of its faces together."]}}